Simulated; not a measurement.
{"formula": "Cr2CoIr9", "space_group": "P4/mmm", "property": "magnetocrystalline anisotropy and orbital moments", "method": {"name": "r²SCAN with spin–orbit coupling, in the projected form, by second variation, summed by tetrahedra", "program": "dft", "known_error": "On 20 ferromagnetic metals in our tests, given their measured structures and orders, it had the measured easy direction for 16 and the anisotropy constant within a factor of two for 10, but another order can reverse its sign. r²SCAN has no unique form for spins that can tilt. On 60 random magnets with small cells, in the DFT code but with smearing, older PAW data and coarser k-meshes, the spin–orbit part in its multicollinear form, which we trust less, differed from the projected form's by a median of 21%, and had the other sign for 6. In the projected form, second variation came within 10% of self-consistent runs for 56 of the 58 of those that had both."}, "notes": ["In the calculated order, spins are opposed in all of the Co–Cr pairs at 3.79 Å and in none of the Co–Co pairs at 3.80 Å. The real crystal's pattern can be another.", "With so heavy an element, second variation can be a third off a self-consistent result.", "The anisotropy is for 0 K, and includes the dipolar energy. We haven't tested the orbital moments against measurements.", "An element's sites are numbered as they come in the structure.", "The remaining notes are on the crystal's structure and ground state.", "r²SCAN puts the magnetic metals Cr, Fe and Co too low in energy beside many of their compounds, so one that has been made can seem unstable, most of all where that element is among its competing phases.", "r²SCAN can give a metal moments that are too large, or that the real one lacks, and can choose the wrong order."], "values": {"anisotropy_constant_MJ_per_m3": -7.39, "anisotropy_energy_meV_per_magnetic_atom": -2.5, "easy_plane_at_right_angles_to": "c", "direction_is_clear_of_the_k_point_error": true, "orbital_moments_μB": {"spins along c": {"Cr": 0.05, "Co": 0.085, "Ir1": 0.038, "Ir2": 0.074, "Ir3": 0.085, "Ir4": 0.065}, "spins along [110]": {"Cr": 0.053, "Co": 0.093, "Ir1": 0.035, "Ir2": 0.083, "Ir3": 0.068, "Ir4": 0.063}}}, "structure": {"cell": {"a": 3.799, "c": 11.399}, "sites": [["Cr", "2g", 0, 0, 0.3324], ["Co", "1a", 0, 0, 0], ["Ir", "1c", 0.5, 0.5, 0], ["Ir", "2e", 0, 0.5, 0.5], ["Ir", "2h", 0.5, 0.5, 0.3329], ["Ir", "4i", 0, 0.5, 0.1662]], "relaxed_in": "r²SCAN", "starting_structure": "a calculated one from the Alexandria database"}, "ground_state": {"method": "r²SCAN", "program": "dft", "energy_above_hull_meV_per_atom": 27, "magnetic_order": "ferrimagnetic"}, "notes_on_the_results": {"notes": ["Spin–orbit coupling is added to the collinear state by second variation. In r²SCAN the spin moments within atomic spheres are Cr 2.37, Co −1.92, Ir1 −0.33, Ir2 −0.29, Ir3 −0.27, Ir4 −0.34 μB. The magnetic atoms are taken to be those of Cr and Co.", "The spins lie in the plane at right angles to c. Along c they cost 2.53 meV per magnetic atom more, so K = −7.39 MJ/m³, to within about 0.32 from the k-points and how they are summed.", "In meV per magnetic atom, the energy along [110] less that along c is made of −2.28 from spin–orbit coupling in second variation with smearing, −0.22 from removing the smearing and −0.03 from the dipolar fields between the atoms (without a sample's shape). Half the change in each element's spin–orbit energy is Cr −0.06, Co +0.14, Ir −2.05. That splits what two elements cause together equally between them, and would add up to the first part if second order were exact.", "Orbital moments are means over a site's atoms, projected on orthogonalised (Löwdin) atomic orbitals, in second variation, and positive where parallel to the atom's spin.", "The dipolar part is summed over the spin density of the run without spin–orbit coupling. It leaves out each atom's field on itself, taking an atom to be all the points that lie nearest to it.", "In its projected form, r²SCAN sees the spin density only along the direction that is being tested, so a tilt of the spins away from that direction has no exchange field.", "The finest k-mesh has 2,304 points. The directions' energies are summed on it by tetrahedra, which have no smearing but converge more slowly with the k-mesh. The density, the spin and orbital moments and the elements' shares have a Gaussian smearing of 0.1 eV. The PAW data and the cutoff, of 627 eV, are the defaults of the DFT code."]}, "run_times": {"this_property": ["r²SCAN single point (12 atoms, 288 k-points, spin-polarised): 43 s on 4 vCPUs (Intel Xeon).", "NumPy and SciPy, dipolar sum over the spin density: 8 s on 4 vCPUs (Intel Xeon).", "r²SCAN single point with force-theorem magnetic anisotropy, continued from the converged state (12 atoms, 288 k-points, 2,304-point k-mesh for the non-self-consistent bands, spin-polarised): 5.9 min on 4 vCPUs (Intel Xeon).", "Together these used 27 vCPU-minutes."]}}